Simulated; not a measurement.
{"formula": "Sc3AgZn2", "space_group": "P4/mmm", "property": "electric field gradients and quadrupole couplings", "method": {"name": "r²SCAN", "program": "dft", "known_error": "In our tests on 74 crystals, 83 quadrupole couplings of various elements lay typically 10% from the measured ones, and within 25% four times in five, though small ones can be far off."}, "notes": ["The gradients are for atoms at rest. Vzz is the tensor's principal value of largest size. A coupling is the size of eQVzz/h, for the isotope's tabulated quadrupole moment Q (Stone, IAEA, INDC(NDS)-0833, 2021). A site's number counts its element's sites in the structure's order."], "caution": "Some of these results are doubtful; see the notes after them.", "values": {"sites": {"Sc1": {"Vzz_1e21_V_per_m2": 0.34, "asymmetry": 0.0, "Vzz_axis": "along c", "isotope": "45Sc", "quadrupole_coupling_size_MHz": 1.82, "highest_NQR_line_MHz": 0.39}, "Sc2": {"Vzz_1e21_V_per_m2": -0.3, "asymmetry": 0.0, "Vzz_axis": "along c", "isotope": "45Sc", "quadrupole_coupling_size_MHz": 1.59, "highest_NQR_line_MHz": 0.341}, "Ag": {"Vzz_1e21_V_per_m2": -1.55, "asymmetry": 0.0}, "Zn": {"Vzz_1e21_V_per_m2": 0.11, "asymmetry": 0.0, "isotope": "67Zn", "quadrupole_coupling_size_MHz": 0.32, "highest_NQR_line_MHz": 0.096}}}, "structure": {"cell": {"a": 3.353, "c": 10.109}, "sites": [["Sc", "1a", 0, 0, 0], ["Sc", "2g", 0, 0, 0.3265], ["Ag", "1d", 0.5, 0.5, 0.5], ["Zn", "2h", 0.5, 0.5, 0.1611]], "relaxed_in": "r²SCAN", "starting_structure": "a calculated one from the Alexandria database"}, "ground_state": {"method": "r²SCAN", "program": "dft", "energy_above_hull_meV_per_atom": 0, "magnetic_order": "none"}, "notes_on_the_results": {"notes": ["At Ag and Zn, a coarser mesh of k-points may change the gradient by up to a quarter, or by 0.04 × 10²¹ V/m² where it is small."]}, "run_times": {"this_property": ["r²SCAN single point with electric field gradients (6 atoms, 3,468 k-points): 10 s on 16 vCPUs (AMD EPYC).", "r²SCAN single point with electric field gradients (6 atoms, 1,600 k-points): 23 s on 4 vCPUs (AMD EPYC).", "Together these used 4.2 vCPU-minutes."]}}